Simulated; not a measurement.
{"formula": "Sc5Ag4Ga", "space_group": "P4/mmm", "property": "plasma frequency and Fermi velocity", "method": {"name": "r²SCAN", "program": "The DFT code and BoltzTraP2 26.3.1", "known_error": "In our tests on 28 metals, its plasma frequencies missed the measured ones by 13% in the median and were mostly too high, most of all in the magnets Fe and FeSn, at 1.7 and 2.6 times the measured."}, "notes": ["BoltzTraP2 interpolated the bands from 693 irreducible k-points. The sums over the Fermi surface are at 300 K, without spin–orbit coupling. The plasma frequency is Drude's, unscreened. All electrons are taken to have one mean free path λ, which isn't calculated. Correlations that make electrons heavier are left out."], "values": {"plasma_frequency_eV": 4.13, "rms_fermi_velocity_1e5_m_per_s": 4.35, "resistivity_times_mean_free_path_1e-16_ohm_m2": 13.3, "lowest_plasma_frequency_eV": 3.15, "highest_plasma_frequency_eV": 4.54, "resistivity_times_mean_free_path_along_best_axis_1e-16_ohm_m2": 11.5, "resistivity_times_mean_free_path_along_worst_axis_1e-16_ohm_m2": 19.9}, "structure": {"cell": {"a": 3.396, "c": 17.066}, "sites": [["Sc", "1a", 0, 0, 0], ["Sc", "2g", 0, 0, 0.2018], ["Sc", "2g", 0, 0, 0.4035], ["Ag", "2h", 0.5, 0.5, 0.0997], ["Ag", "2h", 0.5, 0.5, 0.3041], ["Ga", "1d", 0.5, 0.5, 0.5]], "relaxed_in": "r²SCAN", "starting_structure": "a calculated one from the Alexandria database"}, "ground_state": {"method": "r²SCAN", "program": "dft", "energy_above_hull_meV_per_atom": 14, "magnetic_order": "none"}, "notes_on_the_results": {"notes": ["The plasma frequency is 4.54 eV in the ab plane and 3.15 along c, with a root mean square of 4.13. On their own k-mesh, these sums have 0.68 states per eV and atom at the Fermi level.", "The resistivity times λ is 11.5 × 10⁻¹⁶ Ω m² in the ab plane and 19.9 along c, with a harmonic mean of 13.3."]}, "run_times": {"this_property": ["r²SCAN single point with band energies (10 atoms, 256 k-points, bands at 56 k-points): 21 s on 4 vCPUs (AMD EPYC).", "r²SCAN single point with band energies, 6 runs (10 atoms, 256 k-points): from 10 s (bands at 126 k-points) to 22 s (bands at 693 k-points) on 16 vCPUs (AMD EPYC), summing to 84 s.", "BoltzTraP2, band interpolation and Boltzmann transport, 4 runs (10 atoms, 9 bands): from 7 s (56 irreducible k-points) to 15 s (693 irreducible k-points) on 4 vCPUs (AMD EPYC), summing to 41 s.", "Together these used 27 vCPU-minutes."]}}